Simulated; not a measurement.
{"material": "amorphous Si₅₅Mg₂₄La₂₁ oxide", "family": "silicate glasses and oxynitrides", "design": {"base": "Si", "second": "Mg", "second_percent": 24, "third": "La", "third_percent": 21, "fourth": null, "fourth_percent": 0, "nitrogen": 0}, "nominal_atomic_percent": {"La": 7.91, "Mg": 9.04, "O": 62.34, "Si": 20.72}, "method": "The learned potential PET-MAD-S 1.6 cooled 6 melts of about 100 atoms (starting temperature 3700 to 4200 K) at 81 to 92 K/ps, with its pressure corrected to DFT's, to 45% of their starting temperature, and then to 300 K in a few ps. r²SCAN+rVV10 then relaxed each glass's atoms and volume at 0 K. Springs kept the hot anions from pairing. So fast a quench leaves more disorder than a real glass has, and the composition may really crystallise or unmix. VASP then calculated the cells in r²SCAN+rVV10 at one k-point, without spin. A cell counts as relaxed if no force is over 0.15 eV/Å. A learned potential proposes how the ions follow a strain or a field, and directions in which it slides are pinned. That can leave one cell's modulus a fifth too high. The moduli are Voigt's averages, an upper bound. Neighbours are counted within 1.32 times the cation's usual distance to its three nearest anions, and their means are over the cations. The mean bond length averages each kind of bond's median. The formation energy is from the elements' crystals and molecules, whose runs had their own cutoff and k-meshes, with no correction. ε∞ and the Born charges are plain r²SCAN's. The spectrum is VASP's r²SCAN+U, with a U of 3 eV on La's 4f shell, in Dudarev's form. It is of independent electrons on a 2×2×2 mesh, with the empty bands raised by HSE06's shift from r²SCAN+U's levels. Tauc's line is fitted where α is 30,000 to 200,000 per cm, and no gap is given where it ends well below the cells' lowest transitions. The index is at 633 nm, from ε∞ in a finite field, with that spectrum's dispersion.", "check_against_measurements": {"summary": "Against measurements on dense films and bulk glasses of oxides and oxynitrides, this method's mean error, and its root-mean-square error in a change, were: density 1% low and 5% (45 cases); Young's modulus 18% low and 21% (29 cases); index 1% high and 3% (34 cases); dielectric constant κ 3% low and 37% (76 cases); Tauc gap 13% low and 23% (31 cases, and 1 with no value). Over amorphous materials of all sorts, they were 1% high and 2% for 50 bond lengths, and 1% high and 13% for 53 coordination numbers. No formation energy or thermal conductivity was compared. Those cases had no U on La, so the Tauc gap and the index with it haven't been compared with measurements.", "properties": {"density": {"bar": "met", "least_change_taken_as_resolved": "12%"}, "Young's modulus": {"bar": "missed, with an error in a change of 21% (23% among films), against a bar of 11% and 64% for predicting no change", "least_change_taken_as_resolved": "26%"}, "refractive index": {"bar": "missed, with an error in a change of 4.1% among films, against a bar of 3.5% and 19% for predicting no change", "least_change_taken_as_resolved": "7%"}, "dielectric constant κ": {"bar": "missed, with an error in a change of 37% (45% among films), against a bar of 15% and 90% for predicting no change", "least_change_taken_as_resolved": "45%"}, "Tauc gap": {"bar": "missed, with an error in a change of 23%, against a bar of 9% and 39% for predicting no change", "least_change_taken_as_resolved": "26%"}, "mean bond length": {"bar": "missed, with an error in a change of 2.7% among films, against a bar of 2% and 22% for predicting no change", "least_change_taken_as_resolved": "4%"}, "mean coordination number": {"bar": "missed, with an error in a change of 13% (15% among films), against a bar of 10% and 69% for predicting no change", "least_change_taken_as_resolved": "17%"}}}, "density_g_per_cm3": {"mean": 3.587, "standard_error": 0.056, "cells": 6}, "youngs_modulus_gpa": {"mean": 81.058, "standard_error": 2.366, "cells": 6}, "refractive_index": {"mean": 1.67, "standard_error": 0.012, "cells": 4}, "static_dielectric_constant": {"mean": 8.918, "standard_error": 0.552, "cells": 4}, "tauc_gap_ev": {"mean": 6.495, "standard_error": 0.027, "cells": 4}, "mean_coordination": {"mean": 4.833, "standard_error": 0.026, "cells": 6}, "mean_bond_length_angstrom": {"mean": 1.993, "standard_error": 0.004, "cells": 6}, "formation_energy_ev_per_atom": {"mean": -3.174, "standard_error": 0.003, "cells": 6}, "reuss_lower_bound_on_youngs_modulus_gpa": 71.444, "neighbours": {"La": {"O": {"number": 7.104, "median_distance_angstrom": 2.512}}, "Mg": {"O": {"number": 4.704, "median_distance_angstrom": 2.019}}, "O": {"La": {"number": 0.907, "median_distance_angstrom": 2.512}, "Mg": {"number": 0.676, "median_distance_angstrom": 2.019}, "Si": {"number": 1.335, "median_distance_angstrom": 1.627}}, "Si": {"O": {"number": 4.016, "median_distance_angstrom": 1.627}}}, "spectrum": {"note": "Near and below the gap it includes the defect states that so fast a quench leaves.", "photon_energy_ev": [5.5, 6.0, 6.5, 7.0, 7.5, 8.0, 8.5, 9.0, 9.5], "epsilon_2": [0.0, 0.006, 0.035, 0.155, 0.518, 1.15, 1.83, 2.251, 2.423]}, "notes_on_the_results": {"remarks": ["HSE06's highest filled and lowest empty levels at Γ, which may be a defect's, lie 5.75, 5.54, 6.04, 5.83 eV apart in the cells. It puts the six levels on each side of the gap 1.18 eV further apart, on average, than r²SCAN+U does.", "Tauc's line is fitted to the cells' mean r²SCAN+U spectrum of independent electrons, raised by that much, where α is 30,000 to 200,000 cm⁻¹. α first reaches 10,000 cm⁻¹ at 6.65 eV and 100,000 cm⁻¹ at 7.55 eV.", "The cells' own indices are 1.654, 1.655, 1.704, 1.665, and those cells' mean density is 3.561 g/cm³."]}, "run_times": ["melt and quench on the learned potential PET-MAD-S 1.6 (with VASP's single points, to correct its pressure), 6 runs (98 to 101 atoms): 6,302 to 7,683 s each on 4 vCPUs (AMD EPYC).", "r²SCAN+rVV10 relaxation in VASP, 6 runs (98 to 101 atoms): 430 to 1,941 s each on 16 vCPUs (AMD EPYC, Intel Xeon).", "r²SCAN response to a field in VASP, 4 runs (98 to 101 atoms): 2,170 to 2,863 s each on 16 vCPUs (AMD EPYC).", "r²SCAN+rVV10 force constants in VASP, 4 runs (98 to 101 atoms): 563 to 1,253 s each on 16 vCPUs (AMD EPYC, Intel Xeon).", "r²SCAN+rVV10 elastic constants in VASP, 6 runs (98 to 101 atoms): 872 to 1,918 s each on 16 vCPUs (AMD EPYC, Intel Xeon).", "HSE06 levels in VASP, 4 runs (98 to 101 atoms): 125 to 272 s each on 16 vCPUs (AMD EPYC, Intel Xeon).", "r²SCAN response to a field in VASP (again, by damped steps, as the Born charges had missed their sum rule), 2 runs (98 to 101 atoms): 2,298 to 2,636 s each on 16 vCPUs (AMD EPYC).", "r²SCAN+U levels in VASP, 4 runs (98 to 101 atoms): 142 to 291 s each on 4 vCPUs (AMD EPYC, Intel Xeon).", "r²SCAN+U optical spectrum in VASP, 4 runs (98 to 101 atoms): 414 to 1,943 s each on 16 vCPUs (AMD EPYC, Intel Xeon)."]}